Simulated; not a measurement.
{"formula": "Li3Sc3TiSe8", "space_group": "R-3m", "property": "Bader charges", "method": {"name": "r²SCAN, with Bader's analysis of the density", "program": "our DFT code", "known_error": "In our tests on over 100 crystals, our DFT code's and VASP's mean charges of an element differed by 0.01 e in the median, and by about 0.3 e at most, in perchlorates, where our DFT code's match a calculation with all the electrons."}, "notes": ["Sites are numbered by element in the order of the structure's list, and are given only where an element's atoms differ by 0.05 e or more.", "A Bader charge is not an oxidation state: in a salt it's usually smaller, and in an alloy it also counts how the atoms share the space.", "Our own script averages the atoms' charges, and gives any maximum of the density on a bond between two like atoms of a non-metal or metalloid to those atoms."], "structure": {"cell": {"a": 7.617, "c": 19.271}, "sites": [["Li", "9d", 0.5, 0, 0.5], ["Sc", "9e", 0.5, 0, 0], ["Ti", "3a", 0, 0, 0], ["Se", "6c", 0, 0, 0.2524], ["Se", "18h", 0.1606, 0.8394, 0.078]], "relaxed_in": "r²SCAN", "starting_structure": "a calculated one from the Alexandria database"}, "values": {"mean_charges_e": {"Li": 0.9, "Sc": 1.8, "Ti": 1.79, "Se": -1.24}, "charges_of_unlike_sites_e": {"Se1": -1.35, "Se2": -1.2}, "mean_basin_volumes_Å3": {"Li": 3.9, "Sc": 10.6, "Ti": 9.8, "Se": 33.7}}, "ground_state": {"method": "r²SCAN", "program": "our DFT code", "energy_above_hull_meV_per_atom": 15, "magnetic_order": "none"}, "notes_on_the_results": {"notes": ["The remaining notes are on the crystal's structure and ground state.", "At its size, the gap in r²SCAN is typically 20 to 40% too narrow, by our tests, and can be under half the real one."]}, "run_times": {"this_property": ["Our DFT code, r²SCAN single point with Bader charges (15 atoms, 5×5×5 k-mesh): 27 s on 4 vCPUs (Intel Xeon)."]}}